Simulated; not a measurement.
{"formula": "Cu3TaTeSe3", "space_group": "R3m", "property": "barrier to an ion's migration", "of": {"ion": "Cu", "charge": 1, "mechanism": "vacancy", "path": "the easiest"}, "method": {"name": "HSE06 in a supercell, on paths from nudged elastic bands in the learned potential PET-MAD", "program": "The DFT code, with UPET 0.3.1 and ASE 3.30 for the paths", "known_error": "In our tests on 21 barriers of charged defects in insulators, nearly all of them vacancies, HSE06 missed the measured one by 0.16 eV on average and was too low in 17, where r²SCAN missed by 0.13 eV."}, "notes": ["The barrier is the least energy, above the lowest form of one isolated vacancy, at which the hops that were found join into an endless path. The energy to make the vacancy, its binding to other defects, and zero-point motion are left out.", "The supercell has 64 atoms and repeats every 11.5 Å, with the crystal's lattice held. The vacancy is made by removing Cu⁺, against a uniform background charge, so no polaron goes with it. The lattice is r²SCAN's, and HSE06's own could give another barrier. The potential has no notion of charge, so its own energies may be those of another charge.", "The potential's own figures and the size corrections come from structures that the learned potential PET-MAD relaxed and DFT didn't. The potential was trained on r²SCAN, and has no notion of charge.", "Each energy has its own size correction, for the strain between the defect and its periodic copies, which the potential finds in a cell of 256 atoms.", "HSE06 samples the supercell's whole zone with one special k-point.", "The limiting hop is that of DFT's path, and needn't be the one that sets the potential's own barrier.", "The search follows a limited number of forms and hops, and can miss a lower path.", "Fixed settings of the search for hops, unless a run says otherwise: BFGS relaxes the defect's forms to 0.015 eV/Å or for 150 steps, whichever comes first. Each hop is first relaxed halfway along, in up to 5 of the roomiest ways past the atoms in between. Only hops that may bear on a barrier, and a few more, get a band, by one of those ways. Another way gets one only if its middle lies below that band's top, so a lower way can be missed. A band starts with 5 to 9 images between its ends, and has springs of 1 eV/Å² and the improved tangent. FIRE moves it to 0.3 eV/Å or for 25 steps, and then, with its top image climbing and looser limits for the others, to 0.04 eV/Å or for 80 steps. A band that passes a resting place is split there. A top image that hasn't settled is then moved on its own, by BFGS. A hop is given up if its ends relax to other places, if over 0.12 eV/Å is left on its top image, or if an atom jumps over 2.2 Å between images. In a larger cell BFGS relaxes each form and saddle to 0.01 eV/Å or for 110 steps, with a saddle kept from moving along its unstable mode, or along its band if none is found. It counts as lost there if its fastest atom's distance to one of its 4 nearest neighbours changes by over 0.3 Å. Any band still running 120 minutes into the search is stopped, and so is any relaxation at 180 minutes.", "Fixed settings of the denser bands in PET-MAD: up to 12 hops that still have no saddle, and may decide the easiest path or the barrier that was asked for, get such bands from two starts, and keep the lower. Those have 7 to 35 images between their ends, whatever number the run has set, and springs of 5 eV/Å². FIRE moves them whole for up to 250 steps, and only then do their top images climb, by BFGS. They are given up 220 minutes into the search, and in this potential the search's other two limits on time are 180 minutes longer than usual.", "Fixed settings of DFT's correction of a hop: it takes up to 10 quasi-Newton steps, which start from the potential's force constants and move no atom over 0.2 Å. They end once the next is predicted to change the energy by under 0.02 eV, or 0.06 after the last that is allowed, and that change is added. A saddle whose first forces reach 0.15 eV/Å (rms) is also tested by a step off it, if any step is left. HSE06 takes its own such steps after the semilocal functional's, from that one's geometry and force constants wherever it has settled the cell.", "The values leave out spin–orbit coupling.", "The remaining notes are on the crystal's structure and ground state.", "r²SCAN puts Cu's and Ag's filled d levels too high, so such a compound's gap is typically 0.6 to 1.1 eV too narrow, and can close."], "structure": {"cell": {"a": 8.197, "c": 9.766}, "sites": [["Cu", "9b", 0.1654, 0.8346, 0], ["Ta", "3a", 0, 0, 0.1674], ["Te", "3a", 0, 0, 0.4388], ["Se", "9b", 0.1716, 0.8284, 0.7498]], "relaxed_in": "r²SCAN", "starting_structure": "a guess, made by putting other elements into another crystal's structure, and relaxing or resizing it with learned potentials"}, "values": {"barrier_eV": 1.04, "path_crosses_the_crystal": "in all three directions", "hops_calculated_in_DFT": [{"between": "two Cu sites", "length_Å": 4.13, "direction": "along a", "saddle_above_the_lowest_form_eV": 0.99}, {"between": "two Cu sites", "length_Å": 4.02, "direction": "along ⟨1 −1 2⟩", "saddle_above_the_lowest_form_eV": 1.04}, {"between": "two Cu sites", "length_Å": 5.74, "direction": "along ⟨−1 1 1⟩", "saddle_above_the_lowest_form_eV": 1.06}, {"between": "two Cu sites", "length_Å": 4.07, "direction": "along a", "saddle_above_the_lowest_form_eV": 1.07}], "neighbours_of_the_moving_ion": {"at_the_limiting_saddle": "2 Se at 2.37 to 2.75 Å and 1 Te at 2.51 Å", "nearest_other_atom_there": "Ta at 2.79 Å", "nearest_Se_there_had_they_not_moved": "2.21 to 2.86 Å", "nearest_Se_when_it_is_on_its_lattice_site": "3 at 2.46 Å"}, "size_correction_in_the_barrier_eV": 0.0, "by_the_learned_potential_alone": {"barrier_eV": 0.92, "energies_along_the_limiting_hop_without_size_correction_eV": [0.0, 0.12, 0.44, 0.78, 0.98, 0.89, 0.82, 0.71, 0.47, 0.17, 0.01], "limiting_hop_bows_by_Å": 1.0}}, "ground_state": {"method": "r²SCAN", "program": "dft", "energy_above_hull_meV_per_atom": 0, "magnetic_order": "none"}, "notes_on_the_results": {"notes": ["For comparison, r²SCAN by the DFT code puts the limiting saddle 1.09 eV above the same form of the vacancy, with the same correction for the cell's size, where HSE06 has 1.04. r²SCAN's forces were already small for the vacancy and the saddle, which it left as the potential had relaxed them.", "On the vacancy as the potential had relaxed it, HSE06 found forces of 0.14 eV/Å (rms), and took 1 step, which moved atoms by up to 0.09 Å. On the saddle as the potential had relaxed it, HSE06 found forces of 0.14 eV/Å (rms), and took 1 step, which moved atoms by up to 0.10 Å.", "Of 5 candidate hops, the potential has a finished band for 4. Those with no finished band include one of 5.74 Å along ⟨−1 1 1⟩, whose roughly relaxed middle lies at 1.01 eV (though its saddle is probably over 1.19).", "In the supercell the potential has 0.93 eV for the saddle that limits its own easiest path, and on the same structures, with no atom moved, a second potential, PET-OMat, has 1.05 eV."]}, "run_times": {"this_property": ["HSE06 single point, 11 runs: from 15 s (8 atoms, 32 k-points) to 2.1 min (63 atoms, 1 k-point, charged cell) on 16 vCPUs (AMD EPYC), summing to 17 min.", "The learned potential PET-MAD, relaxations and nudged elastic bands for a vacancy's hops, then single points of the smaller cell in PET-OMat (63 atoms, at least 4 paths, minima and saddles relaxed again with 255 atoms): 4.0 min on 16 vCPUs (Intel Xeon).", "The learned potential PET-MAD, finite-difference Hessian to precondition DFT's steps, 5 runs (63 atoms): 33 to 66 s each on 4 vCPUs, summing to 4.0 min.", "r²SCAN single point, 6 runs (63 atoms, 1 k-point, charged cell): 25 to 57 s each on 4 vCPUs, summing to 4.2 min.", "Together these used 6.1 vCPU-hours."]}}